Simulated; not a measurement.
{"formula": "ZnTe", "space_group": "F-43m", "property": "the elastic constants, and the bulk, shear and Young's moduli", "method": {"name": "small strains, starting from the crystal as relaxed in BEEF-vdW", "program": "VASP 6.6.1", "run_in": "BEEF-vdW", "as_run": ["VASP strained the relaxed crystal, in BEEF-vdW."], "in_general": "The cell is strained slightly along each independent direction, its atoms are relaxed, and the elastic constants are read from the stresses, in the ground state's own method and magnetic order. The moduli are Hill's means for a dense polycrystal at 0 K. They say how a perfect crystal gives at first, and nothing of when it yields or breaks. Our DFT code, VASP or ABINIT gives the forces and stresses, and our own scripts fit the constants to them. Outside our DFT code they also relax the atoms, and they correct VASP's stress for its cutoff."}, "notes": ["VASP strained the relaxed crystal, in BEEF-vdW."], "values": {"bulk_modulus_in_GPa": 40, "shear_modulus_in_GPa": 21, "Young's_modulus_in_GPa": 53}, "structure": {"cell": {"a": 6.231}, "sites": [["Zn", "4a", 0, 0, 0], ["Te", "4c", 0.25, 0.25, 0.25]], "relaxed_in": "BEEF-vdW", "starting_structure": "a measured one from the Crystallography Open Database"}, "notes_on_the_results": {"notes": ["Elastic constants in GPa (atoms relaxed under strains of about 1%): C₁₁ = 57.9, C₁₂ = 30.3, C₄₄ = 27.7.", "A polycrystal, by Hill's mean: bulk modulus 39.5 GPa, shear modulus 21.0 GPa, Young's modulus 53.4 GPa, Poisson's ratio 0.27."]}, "run_times": {"this_calculation": ["The learned potential PET-OMat, finite-difference Hessian to precondition DFT's relaxation, 2 runs (2 atoms): 7 s each on 4 vCPUs (AMD EPYC).", "VASP, BEEF-vdW relaxation in a fixed cell for the elastic constants, 2 runs (2 atoms, 1,024 k-points, 2 steps): 53 to 63 s each on 16 vCPUs (AMD EPYC).", "Together these used 32 vCPU-minutes."]}}